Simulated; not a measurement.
{"formula": "La2Rh3PtSn4", "space_group": "P-4m2", "property": "plasma frequency and Fermi velocity", "method": {"name": "r²SCAN", "program": "The DFT code and BoltzTraP2 26.3.1", "known_error": "In our tests on 28 metals, its plasma frequencies missed the measured ones by 13% in the median and were mostly too high, most of all in the magnets Fe and FeSn, at 1.7 and 2.6 times the measured."}, "notes": ["BoltzTraP2 interpolated the bands from 228 irreducible k-points. The sums over the Fermi surface are at 300 K, without spin–orbit coupling. The plasma frequency is Drude's, unscreened. All electrons are taken to have one mean free path λ, which isn't calculated. Correlations that make electrons heavier are left out."], "values": {"plasma_frequency_eV": 3.99, "rms_fermi_velocity_1e5_m_per_s": 4.43, "resistivity_times_mean_free_path_1e-16_ohm_m2": 14.2, "lowest_plasma_frequency_eV": 2.56, "highest_plasma_frequency_eV": 4.54, "resistivity_times_mean_free_path_along_best_axis_1e-16_ohm_m2": 10.9, "resistivity_times_mean_free_path_along_worst_axis_1e-16_ohm_m2": 35.8}, "structure": {"cell": {"a": 4.567, "c": 10.589}, "sites": [["La", "2g", 0, 0.5, 0.2479], ["Rh", "1a", 0, 0, 0], ["Rh", "2g", 0, 0.5, 0.6278], ["Pt", "1b", 0.5, 0.5, 0], ["Sn", "1c", 0.5, 0.5, 0.5], ["Sn", "1d", 0, 0, 0.5], ["Sn", "2g", 0, 0.5, 0.8707]], "relaxed_in": "r²SCAN", "starting_structure": "a calculated one from the Alexandria database"}, "ground_state": {"method": "r²SCAN", "program": "dft", "energy_above_hull_meV_per_atom": 32, "magnetic_order": "none"}, "notes_on_the_results": {"notes": ["The plasma frequency is 4.54 eV in the ab plane and 2.56 along c, with a root mean square of 3.99. On their own k-mesh, these sums have 0.69 states per eV and atom at the Fermi level.", "The resistivity times λ is 10.9 × 10⁻¹⁶ Ω m² in the ab plane and 35.8 along c, with a harmonic mean of 14.2."]}, "run_times": {"this_property": ["r²SCAN single point with band energies (10 atoms, 196 k-points, bands at 40 k-points): 35 s on 4 vCPUs (Intel Xeon).", "r²SCAN single point with band energies, 4 runs (10 atoms, 196 k-points): from 12 s (bands at 105 k-points) to 28 s (bands at 228 k-points) on 16 vCPUs, summing to 87 s.", "BoltzTraP2, band interpolation and Boltzmann transport, 3 runs (10 atoms, 8 bands): from 4 s (105 irreducible k-points) to 5 s (40 irreducible k-points) on 4 vCPUs (AMD EPYC), summing to 13 s.", "Together these used 26 vCPU-minutes."]}}